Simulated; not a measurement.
{"formula": "Bi2MnTe4", "space_group": "R-3m", "property": "infrared spectrum", "method": {"name": "r²SCAN+rVV10, from the harmonic vibrations at Γ and the Born charges, with those charges from Berry phases, and with the electronic permittivity in PBEsol+U (U = 3.9 eV on Mn)", "program": "dft", "known_error": "In our tests of r²SCAN on 200 measured infrared and Raman lines of 41 crystals, half of the frequencies were within 1.6% and nine in ten within 7%, soft ones worst, but no intensity was compared with a measurement; none of those tests was on a magnet."}, "notes": ["By symmetry, the optical modes are 3A1g + 3Eg, seen in Raman spectra alone; and 3A2u + 3Eu, seen in infrared spectra alone.", "Only a few kinds of bond are examined in naming a mode's motion, so it may also stretch others.", "The lines are at their harmonic, transverse frequencies. Stability away from Γ wasn't calculated. Intensities are areas, averaged over directions and for a mole of the formula as it's written. A relative one has the largest as 100, and is null where symmetry forbids the line. Brackets give the direction of the field that is absorbed. Only the main shares of the kinetic energy are given.", "The remaining notes are on the crystal's structure and ground state.", "Without spin–orbit coupling, the gap in r²SCAN+rVV10 of a compound of Pb, Bi or Po can be far wider than the real one, as it is in PbTe and Bi₂Te₃.", "With spin–orbit coupling a gap in r²SCAN+rVV10 is usually too narrow, so it needn't be nearer the real one than the gap without.", "r²SCAN+rVV10 can choose the wrong magnetic order, or give one to a crystal that really has none."], "caution": "Some of these results are doubtful; see the notes after them.", "structure": {"cell": {"a": 4.314, "c": 41.632}, "sites": [["Bi", "6c", 0, 0, 0.4218], ["Mn", "3a", 0, 0, 0], ["Te", "6c", 0, 0, 0.1301], ["Te", "6c", 0, 0, 0.2962]], "relaxed_in": "r²SCAN+rVV10", "starting_structure": "a measured one from the Crystallography Open Database"}, "values": {"infrared_active_lines": 6, "strongest_line_cm-1": null}, "ground_state": {"method": "r²SCAN+rVV10", "program": "dft", "energy_above_hull_meV_per_atom": 12, "magnetic_order": "antiferromagnetic"}, "notes_on_the_results": {"notes": ["HSE06 gave no electronic permittivity. The response to a field didn't converge with the k-points of our usual mesh, and no finer one was run. So PBEsol stood in for HSE06, with a U of 3.9 eV on Mn. In our tests PBEsol+U's value was 8 to 34% above HSE06's in seven magnets, and 81% in one with a narrow gap, so it doesn't compare well with another crystal's in HSE06. The response to a field didn't converge with the k-points of our usual mesh, and a run on a finer one gave no result. The DFT code puts the error of ε∞ at 2.3. So the spectrum's numbers are only as calculated, and none but the number of lines counts as a value.", "The Born charges, as means over directions and each element's atoms, are 5.10 for Bi, 3.57 for Mn and −3.44 for Te. A line's dipole needn't follow from the mean Born charges, since their principal values run from 2.81 to 6.25 for Bi and from −4.50 to −0.94 for Te.", "Spin–orbit coupling closes the gap in r²SCAN+rVV10, so these values, which leave it out, may be far off."]}, "run_times": {"this_property": ["r²SCAN+rVV10 finite-difference Γ-point phonons with their ground state (14 atoms, 49 k-points, spin-polarised): 17 min on 16 vCPUs (AMD EPYC).", "r²SCAN+rVV10 single point with Berry-phase polarisation, 8 runs (14 atoms, 9×9×9 k-mesh, spin-polarised): 7.1 to 15 min each on 32 vCPUs (AMD EPYC), summing to 1.7 h.", "HSE06 single point (14 atoms, 25 k-points, spin-polarised): 39 s on 16 vCPUs (AMD EPYC).", "HSE06 DFPT permittivity and Born charges with their ground state (14 atoms, 25 k-points, spin-polarised): 48 min on 32 vCPUs (AMD EPYC).", "PBEsol+U single point, 2 runs (14 atoms, spin-polarised): 22 s (100 k-points) and 32 s (49 k-points) on 4 vCPUs (Intel Xeon).", "PBEsol+U single point with band energies, 2 runs (14 atoms, 100 k-points, spin-polarised): 17 s (bands at 27 k-points) and 23 s (bands at 58 k-points) on 16 vCPUs (AMD EPYC).", "PBEsol+U single point with band energies (14 atoms, 100 k-points, bands at 6 k-points, spin-polarised): 25 s on 4 vCPUs (Intel Xeon).", "PBEsol+U DFPT permittivity and Born charges with their ground state, 2 runs (14 atoms, spin-polarised): 28 min (100 k-points, 576-point k-mesh for the field's response in a reduced basis) and 45 min (392 k-points) on 32 vCPUs (Intel Xeon).", "Together these used 124 vCPU-hours."]}}